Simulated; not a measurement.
{"series": "A molecule breaks one of a surface atom's bonds (the etchant: H₂O; the proton's relay: a group of the surface; the surface: α-cristobalite SiO₂(101) with 4.9 NH₂ per nm²; the site: 1; the atom's end groups at first: (OH); the kind of bond: one to the solid; the earlier steps' gas: H₂O)", "what_changes": "the number of earlier steps on that atom", "about": "These values are gathered from the members' own records, and the series may have further members that aren't given here. A pair of members is compared in the methods that have both. The methods disagree on it if two put it in opposite orders, each by more than any stated margin, and it's otherwise too close to tell if one is within that margin. Signs are counted likewise. A percentage is null where the mean size is within the margin. Agreement between methods doesn't show that they're right.", "quantities": [{"quantity": "the barrier from the lowest earlier minimum on the surface to the saddle, in eV", "methods_and_checks": ["Plane-wave PAW DFT on slabs in VASP 6.6.1, with no zero-point terms. A learned potential proposed the structures, r²SCAN+rVV10 converged them, and any other method is a single point on those. Where 17 saddles from the same search were set against experiments, mostly for small molecules on silicon and metals, r²SCAN+rVV10's energy from the gas was off by 0.38 eV on average (70% of their mean size), and too low in 16. Against seven measured activation energies of eliminations from silanes, halodisilanes and germanes in the gas, r²SCAN+rVV10 with zero-point terms was off by 0.18 eV on average (8%), and missed our mark on the changes between like reactions (0.28 eV off, or about 100% of their mean size). On those molecules ωB97M-V (7%) and CCSD(T) (5%) met our marks. The highest step of one atom's removal didn't predict the measured activation energies of eight whole etches of Si and SiO₂, and missed our mark. Three of those, all by halogens or their atoms, had a stage for which no path to a stable product was found, and the other five were off by 0.8 eV on average (about 80%). These checks, and any counts of repeated searches, are from calculations in our DFT code, another code. The quickest 26 of 28 steps that were searched afresh in both codes had the same sort of outcome, though in one a search found only a part of the path. Their r²SCAN+rVV10 barriers and other energies differed by a mean 0.018 eV (under 2%), and by at most 0.05 eV but for two reaction energies (0.13 and 0.28 eV), whose searches probably found different products. The other 2 weren't compared. RPBE has no dispersion term, so can put a state that dispersion binds, as it does a large adsorbed molecule, far too high. The methods' agreement is therefore also counted without it. A value “on a cluster” is a hybrid's on the slab, corrected to the named method on a cluster that is cut from it, and so isn't independent of that hybrid's."], "members": [{"member": "0, (*O)₃Si(OH), bond to *O (a back bond)", "note": "Its own record lists a doubt.", "r²SCAN+rVV10": 1.72, "CCSD(T) on a cluster": 1.92, "HSE06-D3(BJ)": 1.84, "rev-vdW-DF2": 1.7, "RPBE": 2.03, "ωB97M-V on a cluster": 1.84}, {"member": "1, (*O)₂Si(OH)₂, bond to *O (a back bond)", "note": "Its own record lists a doubt.", "r²SCAN+rVV10": 1.18, "CCSD(T) on a cluster": 1.31, "HSE06-D3(BJ)": 1.26, "rev-vdW-DF2": 1.12, "RPBE": 1.18, "ωB97M-V on a cluster": 1.25}], "agreement": {"margin": 0.03, "all methods but CCSD(T) on a cluster and RPBE and ωB97M-V on a cluster": {"on_each_member's_sign": {"agree": 2, "disagree": 0}, "on_each_pair's_order": {"agree": 1, "disagree": 0}}, "all methods": {"on_each_member's_sign": {"agree": 2, "disagree": 0}, "on_each_pair's_order": {"agree": 1, "disagree": 0}}, "HSE06-D3(BJ) against r²SCAN+rVV10": {"on_each_member's_sign": {"agree": 2, "disagree": 0}, "on_each_pair's_order": {"agree": 1, "disagree": 0}, "mean_difference": 0.1, "mean_absolute_difference_as_percent_of_the_mean_size": 6.9, "mean_absolute_difference_in_changes_between_members_as_percent_of_their_mean_size": 7.4}, "rev-vdW-DF2 against r²SCAN+rVV10": {"on_each_member's_sign": {"agree": 2, "disagree": 0}, "on_each_pair's_order": {"agree": 1, "disagree": 0}, "mean_difference": -0.04, "mean_absolute_difference_as_percent_of_the_mean_size": 2.8, "mean_absolute_difference_in_changes_between_members_as_percent_of_their_mean_size": 7.4}, "CCSD(T) on a cluster against r²SCAN+rVV10": {"on_each_member's_sign": {"agree": 2, "disagree": 0}, "on_each_pair's_order": {"agree": 1, "disagree": 0}, "mean_difference": 0.165, "mean_absolute_difference_as_percent_of_the_mean_size": 11.4, "mean_absolute_difference_in_changes_between_members_as_percent_of_their_mean_size": 13.0}, "RPBE against r²SCAN+rVV10": {"on_each_member's_sign": {"agree": 2, "disagree": 0}, "on_each_pair's_order": {"agree": 1, "disagree": 0}, "mean_difference": 0.155, "mean_absolute_difference_as_percent_of_the_mean_size": 10.7, "mean_absolute_difference_in_changes_between_members_as_percent_of_their_mean_size": 57.4}, "ωB97M-V on a cluster against r²SCAN+rVV10": {"on_each_member's_sign": {"agree": 2, "disagree": 0}, "on_each_pair's_order": {"agree": 1, "disagree": 0}, "mean_difference": 0.095, "mean_absolute_difference_as_percent_of_the_mean_size": 6.6, "mean_absolute_difference_in_changes_between_members_as_percent_of_their_mean_size": 9.3}}}, {"quantity": "the largest rise on the whole way from the reactants to the products, any desorption included, in eV", "methods_and_checks": ["Plane-wave PAW DFT on slabs in VASP 6.6.1, with no zero-point terms. A learned potential proposed the structures, r²SCAN+rVV10 converged them, and any other method is a single point on those. Where 17 saddles from the same search were set against experiments, mostly for small molecules on silicon and metals, r²SCAN+rVV10's energy from the gas was off by 0.38 eV on average (70% of their mean size), and too low in 16. Against seven measured activation energies of eliminations from silanes, halodisilanes and germanes in the gas, r²SCAN+rVV10 with zero-point terms was off by 0.18 eV on average (8%), and missed our mark on the changes between like reactions (0.28 eV off, or about 100% of their mean size). On those molecules ωB97M-V (7%) and CCSD(T) (5%) met our marks. The highest step of one atom's removal didn't predict the measured activation energies of eight whole etches of Si and SiO₂, and missed our mark. Three of those, all by halogens or their atoms, had a stage for which no path to a stable product was found, and the other five were off by 0.8 eV on average (about 80%). These checks, and any counts of repeated searches, are from calculations in our DFT code, another code. The quickest 26 of 28 steps that were searched afresh in both codes had the same sort of outcome, though in one a search found only a part of the path. Their r²SCAN+rVV10 barriers and other energies differed by a mean 0.018 eV (under 2%), and by at most 0.05 eV but for two reaction energies (0.13 and 0.28 eV), whose searches probably found different products. The other 2 weren't compared. RPBE has no dispersion term, so can put a state that dispersion binds, as it does a large adsorbed molecule, far too high. The methods' agreement is therefore also counted without it. A value “on a cluster” is a hybrid's on the slab, corrected to the named method on a cluster that is cut from it, and so isn't independent of that hybrid's."], "members": [{"member": "0, (*O)₃Si(OH), bond to *O (a back bond)", "note": "Its own record lists a doubt.", "r²SCAN+rVV10": 1.72, "CCSD(T) on a cluster": 1.92, "HSE06-D3(BJ)": 1.84, "rev-vdW-DF2": 1.7, "RPBE": 2.03, "ωB97M-V on a cluster": 1.84}, {"member": "1, (*O)₂Si(OH)₂, bond to *O (a back bond)", "note": "Its own record lists a doubt.", "r²SCAN+rVV10": 1.18, "CCSD(T) on a cluster": 1.31, "HSE06-D3(BJ)": 1.26, "rev-vdW-DF2": 1.12, "RPBE": 1.18, "ωB97M-V on a cluster": 1.25}], "agreement": {"margin": 0.03, "all methods but CCSD(T) on a cluster and RPBE and ωB97M-V on a cluster": {"on_each_member's_sign": {"agree": 2, "disagree": 0}, "on_each_pair's_order": {"agree": 1, "disagree": 0}}, "all methods": {"on_each_member's_sign": {"agree": 2, "disagree": 0}, "on_each_pair's_order": {"agree": 1, "disagree": 0}}, "HSE06-D3(BJ) against r²SCAN+rVV10": {"on_each_member's_sign": {"agree": 2, "disagree": 0}, "on_each_pair's_order": {"agree": 1, "disagree": 0}, "mean_difference": 0.1, "mean_absolute_difference_as_percent_of_the_mean_size": 6.9, "mean_absolute_difference_in_changes_between_members_as_percent_of_their_mean_size": 7.4}, "rev-vdW-DF2 against r²SCAN+rVV10": {"on_each_member's_sign": {"agree": 2, "disagree": 0}, "on_each_pair's_order": {"agree": 1, "disagree": 0}, "mean_difference": -0.04, "mean_absolute_difference_as_percent_of_the_mean_size": 2.8, "mean_absolute_difference_in_changes_between_members_as_percent_of_their_mean_size": 7.4}, "CCSD(T) on a cluster against r²SCAN+rVV10": {"on_each_member's_sign": {"agree": 2, "disagree": 0}, "on_each_pair's_order": {"agree": 1, "disagree": 0}, "mean_difference": 0.165, "mean_absolute_difference_as_percent_of_the_mean_size": 11.4, "mean_absolute_difference_in_changes_between_members_as_percent_of_their_mean_size": 13.0}, "RPBE against r²SCAN+rVV10": {"on_each_member's_sign": {"agree": 2, "disagree": 0}, "on_each_pair's_order": {"agree": 1, "disagree": 0}, "mean_difference": 0.155, "mean_absolute_difference_as_percent_of_the_mean_size": 10.7, "mean_absolute_difference_in_changes_between_members_as_percent_of_their_mean_size": 57.4}, "ωB97M-V on a cluster against r²SCAN+rVV10": {"on_each_member's_sign": {"agree": 2, "disagree": 0}, "on_each_pair's_order": {"agree": 1, "disagree": 0}, "mean_difference": 0.095, "mean_absolute_difference_as_percent_of_the_mean_size": 6.6, "mean_absolute_difference_in_changes_between_members_as_percent_of_their_mean_size": 9.3}}}, {"quantity": "the saddle's energy from the gas, in eV", "methods_and_checks": ["Plane-wave PAW DFT on slabs in VASP 6.6.1, with no zero-point terms. A learned potential proposed the structures, r²SCAN+rVV10 converged them, and any other method is a single point on those. Where 17 saddles from the same search were set against experiments, mostly for small molecules on silicon and metals, r²SCAN+rVV10's energy from the gas was off by 0.38 eV on average (70% of their mean size), and too low in 16. Against seven measured activation energies of eliminations from silanes, halodisilanes and germanes in the gas, r²SCAN+rVV10 with zero-point terms was off by 0.18 eV on average (8%), and missed our mark on the changes between like reactions (0.28 eV off, or about 100% of their mean size). On those molecules ωB97M-V (7%) and CCSD(T) (5%) met our marks. The highest step of one atom's removal didn't predict the measured activation energies of eight whole etches of Si and SiO₂, and missed our mark. Three of those, all by halogens or their atoms, had a stage for which no path to a stable product was found, and the other five were off by 0.8 eV on average (about 80%). These checks, and any counts of repeated searches, are from calculations in our DFT code, another code. The quickest 26 of 28 steps that were searched afresh in both codes had the same sort of outcome, though in one a search found only a part of the path. Their r²SCAN+rVV10 barriers and other energies differed by a mean 0.018 eV (under 2%), and by at most 0.05 eV but for two reaction energies (0.13 and 0.28 eV), whose searches probably found different products. The other 2 weren't compared. RPBE has no dispersion term, so can put a state that dispersion binds, as it does a large adsorbed molecule, far too high. The methods' agreement is therefore also counted without it. A value “on a cluster” is a hybrid's on the slab, corrected to the named method on a cluster that is cut from it, and so isn't independent of that hybrid's."], "members": [{"member": "0, (*O)₃Si(OH), bond to *O (a back bond)", "note": "Its own record lists a doubt.", "r²SCAN+rVV10": 1.14, "CCSD(T) on a cluster": 1.42, "HSE06-D3(BJ)": 1.3, "rev-vdW-DF2": 1.19, "RPBE": 1.77, "ωB97M-V on a cluster": 1.32}, {"member": "1, (*O)₂Si(OH)₂, bond to *O (a back bond)", "note": "Its own record lists a doubt.", "r²SCAN+rVV10": 0.62, "CCSD(T) on a cluster": 0.84, "HSE06-D3(BJ)": 0.76, "rev-vdW-DF2": 0.64, "RPBE": 1.12, "ωB97M-V on a cluster": 0.78}], "agreement": {"margin": 0.03, "all methods but CCSD(T) on a cluster and RPBE and ωB97M-V on a cluster": {"on_each_member's_sign": {"agree": 2, "disagree": 0}, "on_each_pair's_order": {"agree": 1, "disagree": 0}}, "all methods": {"on_each_member's_sign": {"agree": 2, "disagree": 0}, "on_each_pair's_order": {"agree": 1, "disagree": 0}}, "HSE06-D3(BJ) against r²SCAN+rVV10": {"on_each_member's_sign": {"agree": 2, "disagree": 0}, "on_each_pair's_order": {"agree": 1, "disagree": 0}, "mean_difference": 0.15, "mean_absolute_difference_as_percent_of_the_mean_size": 17.0, "mean_absolute_difference_in_changes_between_members_as_percent_of_their_mean_size": 3.8}, "rev-vdW-DF2 against r²SCAN+rVV10": {"on_each_member's_sign": {"agree": 2, "disagree": 0}, "on_each_pair's_order": {"agree": 1, "disagree": 0}, "mean_difference": 0.035, "mean_absolute_difference_as_percent_of_the_mean_size": 4.0, "mean_absolute_difference_in_changes_between_members_as_percent_of_their_mean_size": 5.8}, "CCSD(T) on a cluster against r²SCAN+rVV10": {"on_each_member's_sign": {"agree": 2, "disagree": 0}, "on_each_pair's_order": {"agree": 1, "disagree": 0}, "mean_difference": 0.25, "mean_absolute_difference_as_percent_of_the_mean_size": 28.4, "mean_absolute_difference_in_changes_between_members_as_percent_of_their_mean_size": 11.5}, "RPBE against r²SCAN+rVV10": {"on_each_member's_sign": {"agree": 2, "disagree": 0}, "on_each_pair's_order": {"agree": 1, "disagree": 0}, "mean_difference": 0.565, "mean_absolute_difference_as_percent_of_the_mean_size": 64.2, "mean_absolute_difference_in_changes_between_members_as_percent_of_their_mean_size": 25.0}, "ωB97M-V on a cluster against r²SCAN+rVV10": {"on_each_member's_sign": {"agree": 2, "disagree": 0}, "on_each_pair's_order": {"agree": 1, "disagree": 0}, "mean_difference": 0.17, "mean_absolute_difference_as_percent_of_the_mean_size": 19.3, "mean_absolute_difference_in_changes_between_members_as_percent_of_their_mean_size": 3.8}}}, {"quantity": "the adsorption energy, in eV", "methods_and_checks": ["Plane-wave PAW DFT on slabs in VASP 6.6.1, with no zero-point terms. A learned potential proposed the structures, r²SCAN+rVV10 converged them, and any other method is a single point on those. Where 17 saddles from the same search were set against experiments, mostly for small molecules on silicon and metals, r²SCAN+rVV10's energy from the gas was off by 0.38 eV on average (70% of their mean size), and too low in 16. Against seven measured activation energies of eliminations from silanes, halodisilanes and germanes in the gas, r²SCAN+rVV10 with zero-point terms was off by 0.18 eV on average (8%), and missed our mark on the changes between like reactions (0.28 eV off, or about 100% of their mean size). On those molecules ωB97M-V (7%) and CCSD(T) (5%) met our marks. The highest step of one atom's removal didn't predict the measured activation energies of eight whole etches of Si and SiO₂, and missed our mark. Three of those, all by halogens or their atoms, had a stage for which no path to a stable product was found, and the other five were off by 0.8 eV on average (about 80%). These checks, and any counts of repeated searches, are from calculations in our DFT code, another code. The quickest 26 of 28 steps that were searched afresh in both codes had the same sort of outcome, though in one a search found only a part of the path. Their r²SCAN+rVV10 barriers and other energies differed by a mean 0.018 eV (under 2%), and by at most 0.05 eV but for two reaction energies (0.13 and 0.28 eV), whose searches probably found different products. The other 2 weren't compared. RPBE has no dispersion term, so can put a state that dispersion binds, as it does a large adsorbed molecule, far too high. The methods' agreement is therefore also counted without it. A value “on a cluster” is a hybrid's on the slab, corrected to the named method on a cluster that is cut from it, and so isn't independent of that hybrid's."], "members": [{"member": "0, (*O)₃Si(OH), bond to *O (a back bond)", "note": "Its own record lists a doubt.", "r²SCAN+rVV10": -0.58, "CCSD(T) on a cluster": -0.51, "HSE06-D3(BJ)": -0.54, "rev-vdW-DF2": -0.51, "RPBE": -0.25, "ωB97M-V on a cluster": -0.52}, {"member": "1, (*O)₂Si(OH)₂, bond to *O (a back bond)", "note": "Its own record lists a doubt.", "r²SCAN+rVV10": -0.56, "CCSD(T) on a cluster": -0.47, "HSE06-D3(BJ)": -0.5, "rev-vdW-DF2": -0.48, "RPBE": -0.06, "ωB97M-V on a cluster": -0.47}], "agreement": {"margin": 0.03, "all methods but CCSD(T) on a cluster and RPBE and ωB97M-V on a cluster": {"on_each_member's_sign": {"agree": 2, "disagree": 0}, "on_each_pair's_order": {"agree": 0, "disagree": 0, "too_close_to_tell": 1}}, "all methods": {"on_each_member's_sign": {"agree": 2, "disagree": 0}, "on_each_pair's_order": {"agree": 0, "disagree": 0, "too_close_to_tell": 1}}, "HSE06-D3(BJ) against r²SCAN+rVV10": {"on_each_member's_sign": {"agree": 2, "disagree": 0}, "on_each_pair's_order": {"agree": 0, "disagree": 0, "too_close_to_tell": 1}, "mean_difference": 0.05, "mean_absolute_difference_as_percent_of_the_mean_size": 8.8, "mean_absolute_difference_in_changes_between_members_as_percent_of_their_mean_size": null}, "rev-vdW-DF2 against r²SCAN+rVV10": {"on_each_member's_sign": {"agree": 2, "disagree": 0}, "on_each_pair's_order": {"agree": 0, "disagree": 0, "too_close_to_tell": 1}, "mean_difference": 0.075, "mean_absolute_difference_as_percent_of_the_mean_size": 13.2, "mean_absolute_difference_in_changes_between_members_as_percent_of_their_mean_size": null}, "CCSD(T) on a cluster against r²SCAN+rVV10": {"on_each_member's_sign": {"agree": 2, "disagree": 0}, "on_each_pair's_order": {"agree": 0, "disagree": 0, "too_close_to_tell": 1}, "mean_difference": 0.08, "mean_absolute_difference_as_percent_of_the_mean_size": 14.0, "mean_absolute_difference_in_changes_between_members_as_percent_of_their_mean_size": null}, "RPBE against r²SCAN+rVV10": {"on_each_member's_sign": {"agree": 2, "disagree": 0}, "on_each_pair's_order": {"agree": 0, "disagree": 0, "too_close_to_tell": 1}, "mean_difference": 0.415, "mean_absolute_difference_as_percent_of_the_mean_size": 72.8, "mean_absolute_difference_in_changes_between_members_as_percent_of_their_mean_size": null}, "ωB97M-V on a cluster against r²SCAN+rVV10": {"on_each_member's_sign": {"agree": 2, "disagree": 0}, "on_each_pair's_order": {"agree": 0, "disagree": 0, "too_close_to_tell": 1}, "mean_difference": 0.075, "mean_absolute_difference_as_percent_of_the_mean_size": 13.2, "mean_absolute_difference_in_changes_between_members_as_percent_of_their_mean_size": null}}}, {"quantity": "the reaction energy, in eV", "methods_and_checks": ["Plane-wave PAW DFT on slabs in VASP 6.6.1, with no zero-point terms. A learned potential proposed the structures, r²SCAN+rVV10 converged them, and any other method is a single point on those. Where 17 saddles from the same search were set against experiments, mostly for small molecules on silicon and metals, r²SCAN+rVV10's energy from the gas was off by 0.38 eV on average (70% of their mean size), and too low in 16. Against seven measured activation energies of eliminations from silanes, halodisilanes and germanes in the gas, r²SCAN+rVV10 with zero-point terms was off by 0.18 eV on average (8%), and missed our mark on the changes between like reactions (0.28 eV off, or about 100% of their mean size). On those molecules ωB97M-V (7%) and CCSD(T) (5%) met our marks. The highest step of one atom's removal didn't predict the measured activation energies of eight whole etches of Si and SiO₂, and missed our mark. Three of those, all by halogens or their atoms, had a stage for which no path to a stable product was found, and the other five were off by 0.8 eV on average (about 80%). These checks, and any counts of repeated searches, are from calculations in our DFT code, another code. The quickest 26 of 28 steps that were searched afresh in both codes had the same sort of outcome, though in one a search found only a part of the path. Their r²SCAN+rVV10 barriers and other energies differed by a mean 0.018 eV (under 2%), and by at most 0.05 eV but for two reaction energies (0.13 and 0.28 eV), whose searches probably found different products. The other 2 weren't compared. RPBE has no dispersion term, so can put a state that dispersion binds, as it does a large adsorbed molecule, far too high. The methods' agreement is therefore also counted without it. A value “on a cluster” is a hybrid's on the slab, corrected to the named method on a cluster that is cut from it, and so isn't independent of that hybrid's."], "members": [{"member": "0, (*O)₃Si(OH), bond to *O (a back bond)", "note": "Its own record lists a doubt. It's to the lowest product found. The path's own is -0.07 eV in r²SCAN+rVV10.", "r²SCAN+rVV10": -0.14, "HSE06-D3(BJ)": -0.02, "rev-vdW-DF2": -0.05, "RPBE": 0.39}, {"member": "1, (*O)₂Si(OH)₂, bond to *O (a back bond)", "note": "Its own record lists a doubt. It's to the lowest product found. The path's own is -0.22 eV in r²SCAN+rVV10.", "r²SCAN+rVV10": -0.31, "HSE06-D3(BJ)": -0.24, "rev-vdW-DF2": -0.28, "RPBE": -0.12}], "agreement": {"margin": 0.03, "all methods but RPBE": {"on_each_member's_sign": {"agree": 1, "disagree": 0, "too_close_to_tell": 1}, "on_each_pair's_order": {"agree": 1, "disagree": 0}}, "all methods": {"on_each_member's_sign": {"agree": 1, "disagree": 1}, "on_each_pair's_order": {"agree": 1, "disagree": 0}}, "HSE06-D3(BJ) against r²SCAN+rVV10": {"on_each_member's_sign": {"agree": 1, "disagree": 0, "too_close_to_tell": 1}, "on_each_pair's_order": {"agree": 1, "disagree": 0}, "mean_difference": 0.095, "mean_absolute_difference_as_percent_of_the_mean_size": 42.2, "mean_absolute_difference_in_changes_between_members_as_percent_of_their_mean_size": 29.4}, "rev-vdW-DF2 against r²SCAN+rVV10": {"on_each_member's_sign": {"agree": 2, "disagree": 0}, "on_each_pair's_order": {"agree": 1, "disagree": 0}, "mean_difference": 0.06, "mean_absolute_difference_as_percent_of_the_mean_size": 26.7, "mean_absolute_difference_in_changes_between_members_as_percent_of_their_mean_size": 35.3}, "RPBE against r²SCAN+rVV10": {"on_each_member's_sign": {"agree": 1, "disagree": 1}, "on_each_pair's_order": {"agree": 1, "disagree": 0}, "mean_difference": 0.36, "mean_absolute_difference_as_percent_of_the_mean_size": 160.0, "mean_absolute_difference_in_changes_between_members_as_percent_of_their_mean_size": 200.0}}}]}